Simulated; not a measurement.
{"formula": "MnSO4", "space_group": "Cmcm", "property": "shifts of the vibrations at Γ with pressure", "method": {"name": "harmonic modes at Γ, from force constants by displacements in r²SCAN+U, in cells with 2% less and more volume, with the shape and atoms relaxed, in the same magnetic order", "program": "The DFT code, with our own scripts for the modes and their slopes", "known_error": "We haven't tested a magnet's slopes against measurement, but in 14 insulators without moments, half of 62 measured slopes, all under 10 cm⁻¹ per GPa, were met within 0.4."}, "notes": ["A Grüneisen parameter is −d ln ν/d ln V, and a slope is that times the frequency over the bulk modulus, both at zero pressure and 0 K.", "In our tests, two codes' Grüneisen parameters differed by up to 0.15 for lines above 170 cm⁻¹, and mostly by up to 0.4 for those from 90 to 150, and none under 90 was compared. For a line near 90 cm⁻¹ that pressure softens fast, they were −5.9 and −4.4.", "Polar modes are taken at their transverse frequencies.", "The remaining notes are on the crystal's structure and ground state.", "In our tests on oxides of divalent Mn or Ni, the gap in r²SCAN with a U was mostly too narrow, by up to 1.8 eV.", "r²SCAN+U can choose the wrong magnetic order, or give one to a crystal that really has none."], "caution": "The crystal's structure or ground state is in some doubt; see the notes after the results.", "structure": {"cell": {"a": 5.285, "b": 8.078, "c": 6.826}, "sites": [["Mn", "4a", 0, 0, 0], ["S", "4c", 0, 0.3536, 0.25], ["O", "8f", 0, 0.2544, 0.0709], ["O", "8g", 0.2302, 0.4622, 0.25]], "relaxed_in": "r²SCAN+U (U = 1.7 eV on Mn)", "starting_structure": "a measured one from the Crystallography Open Database"}, "values": {"highest_mode_slope_cm-1_per_GPa": 5.5, "highest_mode_gruneisen_parameter": 0.28, "least_gruneisen_parameter_of_modes_from_50_cm-1": -1.4, "modes": [{"frequency_cm-1": 98, "symmetry": "B3u", "allowed_in": "infrared", "gruneisen_parameter": -1.4, "slope_cm-1_per_GPa": -2.1, "kinetic_energy_and_motion": "O 82%, Mn 16%; turns SO₄ groups"}, {"frequency_cm-1": 102, "symmetry": "Au", "allowed_in": "neither Raman nor infrared", "gruneisen_parameter": 0.5, "slope_cm-1_per_GPa": 0.8, "kinetic_energy_and_motion": "Mn 87%"}, {"frequency_cm-1": 129, "symmetry": "B1u", "allowed_in": "infrared", "gruneisen_parameter": 0.5, "slope_cm-1_per_GPa": 0.9, "kinetic_energy_and_motion": "O 50%, Mn 47%"}, {"frequency_cm-1": 130, "symmetry": "B3g", "allowed_in": "Raman", "gruneisen_parameter": 1.0, "slope_cm-1_per_GPa": 2.1, "kinetic_energy_and_motion": "O 73%, S 27%; shifts SO₄ groups"}, {"frequency_cm-1": 142, "symmetry": "B1g", "allowed_in": "Raman", "gruneisen_parameter": 1.3, "slope_cm-1_per_GPa": 2.9, "kinetic_energy_and_motion": "O 94%; turns SO₄ groups"}, {"frequency_cm-1": 161, "symmetry": "B1u", "allowed_in": "infrared", "gruneisen_parameter": 2.8, "slope_cm-1_per_GPa": 7.1, "kinetic_energy_and_motion": "Mn 79%; stretches Mn–O"}, {"frequency_cm-1": 175, "symmetry": "Ag", "allowed_in": "Raman", "gruneisen_parameter": 0.92, "slope_cm-1_per_GPa": 2.5, "kinetic_energy_and_motion": "O 70%, S 30%; shifts SO₄ groups"}, {"frequency_cm-1": 185, "symmetry": "B3u", "allowed_in": "infrared", "gruneisen_parameter": 2.9, "slope_cm-1_per_GPa": 8.4, "kinetic_energy_and_motion": "O 50%, Mn 46%; stretches Mn–O"}, {"frequency_cm-1": 189, "symmetry": "Au", "allowed_in": "neither Raman nor infrared", "gruneisen_parameter": 2.27, "slope_cm-1_per_GPa": 6.7, "kinetic_energy_and_motion": "O 87%; turns SO₄ groups"}, {"frequency_cm-1": 199, "symmetry": "B1g", "allowed_in": "Raman", "gruneisen_parameter": 1.29, "slope_cm-1_per_GPa": 4.0, "kinetic_energy_and_motion": "O 76%, S 24%; shifts SO₄ groups"}, {"frequency_cm-1": 220, "symmetry": "B2u", "allowed_in": "infrared", "gruneisen_parameter": 1.24, "slope_cm-1_per_GPa": 4.3, "kinetic_energy_and_motion": "Mn 85%"}, {"frequency_cm-1": 240, "symmetry": "B2g", "allowed_in": "Raman", "gruneisen_parameter": 1.83, "slope_cm-1_per_GPa": 6.9, "kinetic_energy_and_motion": "O 100%; turns SO₄ groups"}, {"frequency_cm-1": 280, "symmetry": "B2u", "allowed_in": "infrared", "gruneisen_parameter": 0.32, "slope_cm-1_per_GPa": 1.4, "kinetic_energy_and_motion": "Mn 76%, O 17%; stretches Mn–O"}, {"frequency_cm-1": 294, "symmetry": "B1u", "allowed_in": "infrared", "gruneisen_parameter": 1.57, "slope_cm-1_per_GPa": 7.2, "kinetic_energy_and_motion": "O 63%, Mn 36%; turns SO₄ groups"}, {"frequency_cm-1": 298, "symmetry": "B3g", "allowed_in": "Raman", "gruneisen_parameter": 1.28, "slope_cm-1_per_GPa": 6.0, "kinetic_energy_and_motion": "O 88%; turns SO₄ groups"}, {"frequency_cm-1": 438, "symmetry": "Ag", "allowed_in": "Raman", "gruneisen_parameter": 0.0, "slope_cm-1_per_GPa": 0.0, "kinetic_energy_and_motion": "O 100%; bends SO₄ groups"}, {"frequency_cm-1": 455, "symmetry": "B2u", "allowed_in": "infrared", "gruneisen_parameter": 0.27, "slope_cm-1_per_GPa": 1.9, "kinetic_energy_and_motion": "O 98%; bends SO₄ groups"}, {"frequency_cm-1": 464, "symmetry": "Au", "allowed_in": "neither Raman nor infrared", "gruneisen_parameter": 0.71, "slope_cm-1_per_GPa": 5.1, "kinetic_energy_and_motion": "O 100%; bends SO₄ groups"}, {"frequency_cm-1": 473, "symmetry": "B2g", "allowed_in": "Raman", "gruneisen_parameter": 0.5, "slope_cm-1_per_GPa": 3.7, "kinetic_energy_and_motion": "O 100%; bends SO₄ groups"}, {"frequency_cm-1": 587, "symmetry": "B3u", "allowed_in": "infrared", "gruneisen_parameter": 0.19, "slope_cm-1_per_GPa": 1.8, "kinetic_energy_and_motion": "O 71%, S 27%; bends SO₄ groups"}, {"frequency_cm-1": 589, "symmetry": "B2u", "allowed_in": "infrared", "gruneisen_parameter": 0.08, "slope_cm-1_per_GPa": 0.7, "kinetic_energy_and_motion": "O 73%, S 26%; bends SO₄ groups"}, {"frequency_cm-1": 591, "symmetry": "B1g", "allowed_in": "Raman", "gruneisen_parameter": 0.17, "slope_cm-1_per_GPa": 1.6, "kinetic_energy_and_motion": "O 74%, S 26%; bends SO₄ groups"}, {"frequency_cm-1": 593, "symmetry": "Ag", "allowed_in": "Raman", "gruneisen_parameter": 0.09, "slope_cm-1_per_GPa": 0.8, "kinetic_energy_and_motion": "O 75%, S 25%; bends SO₄ groups"}, {"frequency_cm-1": 647, "symmetry": "B1u", "allowed_in": "infrared", "gruneisen_parameter": 0.12, "slope_cm-1_per_GPa": 1.2, "kinetic_energy_and_motion": "O 75%, S 24%; bends SO₄ groups"}, {"frequency_cm-1": 662, "symmetry": "B3g", "allowed_in": "Raman", "gruneisen_parameter": 0.24, "slope_cm-1_per_GPa": 2.5, "kinetic_energy_and_motion": "O 83%, S 17%; bends SO₄ groups"}, {"frequency_cm-1": 979, "symmetry": "B2u", "allowed_in": "infrared", "gruneisen_parameter": 0.28, "slope_cm-1_per_GPa": 4.3, "kinetic_energy_and_motion": "O 91%; stretches S–O"}, {"frequency_cm-1": 984, "symmetry": "Ag", "allowed_in": "Raman", "gruneisen_parameter": 0.28, "slope_cm-1_per_GPa": 4.4, "kinetic_energy_and_motion": "O 91%; stretches S–O"}, {"frequency_cm-1": 996, "symmetry": "B1g", "allowed_in": "Raman", "gruneisen_parameter": 0.26, "slope_cm-1_per_GPa": 4.1, "kinetic_energy_and_motion": "O 56%, S 44%; stretches S–O antisymmetrically"}, {"frequency_cm-1": 1010, "symmetry": "B3u", "allowed_in": "infrared", "gruneisen_parameter": 0.27, "slope_cm-1_per_GPa": 4.2, "kinetic_energy_and_motion": "O 54%, S 46%; stretches S–O antisymmetrically"}, {"frequency_cm-1": 1109, "symmetry": "Ag", "allowed_in": "Raman", "gruneisen_parameter": 0.19, "slope_cm-1_per_GPa": 3.3, "kinetic_energy_and_motion": "O 65%, S 35%; stretches S–O antisymmetrically"}, {"frequency_cm-1": 1117, "symmetry": "B2u", "allowed_in": "infrared", "gruneisen_parameter": 0.17, "slope_cm-1_per_GPa": 3.1, "kinetic_energy_and_motion": "O 65%, S 35%; stretches S–O antisymmetrically"}, {"frequency_cm-1": 1167, "symmetry": "B1u", "allowed_in": "infrared", "gruneisen_parameter": 0.29, "slope_cm-1_per_GPa": 5.3, "kinetic_energy_and_motion": "O 58%, S 42%; stretches S–O antisymmetrically"}, {"frequency_cm-1": 1239, "symmetry": "B3g", "allowed_in": "Raman", "gruneisen_parameter": 0.28, "slope_cm-1_per_GPa": 5.5, "kinetic_energy_and_motion": "O 56%, S 44%; stretches S–O antisymmetrically"}], "bulk_modulus_GPa": 64, "percent_change_of_axes_for_1_percent_of_volume": {"a": 0.07, "b": 0.43, "c": 0.49}}, "ground_state": {"method": "r²SCAN+U", "program": "dft", "energy_above_hull_meV_per_atom": 0, "magnetic_order": "antiferromagnetic"}, "notes_on_the_results": {"notes": ["A separate calculation of its harmonic spectrum, by frozen waves, found no imaginary mode at its own wavevectors.", "The remaining notes are on the crystal's structure and ground state.", "In rougher runs, whose k-points may differ, another magnetic order lies only 1.2 meV per Mn above the one that is given, and has a gap in r²SCAN+U that is about 0.6 eV narrower."]}, "run_times": {"this_property": ["r²SCAN+U relaxation in a fixed cell, 6 runs (12 atoms, 288 k-points, spin-polarised): from 10 s (3 steps) to 33 s (5 steps) on 16 vCPUs (AMD EPYC), summing to 2.2 min.", "r²SCAN+U finite-difference Γ-point phonons with their ground state, 3 runs (12 atoms, 60 k-points, spin-polarised): 76 to 81 s each on 16 vCPUs (AMD EPYC), summing to 3.9 min.", "Together these used 99 vCPU-minutes."]}}